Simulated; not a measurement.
{"material": "amorphous SiTiO₄ on InGaP₂", "family": "amorphous insulators on silicon, germanium and other cubic channels", "design": {"channel": "InGaP2", "host": "Si", "guest": "Ti", "share": 0.5, "nitrogen": 0}, "what": "one periodic stack of amorphous SiTiO₄ and InGaP₂(001), with two interfaces", "formula": "Ga24In24Ti23O104P40Si23", "method": "A stack is periodic, with two abrupt interfaces on InGaP₂(001), and has no native oxide, interlayer, hydrogen or fixed charge. Both of the channel's faces end in Ga and In. The insulator has just enough extra anions to take the electrons of the faces' cut bonds. The channel is an unstrained, ordered cell of eight atoms, and not a random alloy. The insulator was melted and quenched between the faces by the learned potential PET-MAD, with every mass set to 25 u, under restraints that keep the channel whole, its back bonds free of anions, the anions apart and the film unpolarised. Then r²SCAN relaxed it for up to about eight steps at one k-point, with the channel's inner planes held, and lined up the two sides by the potentials at their atoms. The insulator's edges are medians over 6 cells of the glass alone, which PET-MAD quenched and r²SCAN relaxed. They are from PBE0 with 1/ε∞ of exact exchange, in one snapshot of PET-MAD's zero-point and 300 K vibrations. The channel's edges are HSE06's at r²SCAN's lattice, with the valence edge raised as spin–orbit coupling raises r²SCAN's. The code is our DFT code, but for the channel's lattice and spin–orbit shift and the glass's ε∞, which are VASP's.", "check_against_measurements": {"summary": "This method failed its check, against internal photoemission from one group on 12 channels and photoemission from seven groups on silicon. Between channels, a change in the insulator's conduction edge over the channel's valence edge was 0.68 eV off (root mean square), where 0.5 was allowed and predicting no change gives 0.70. A change of insulator was 0.69 eV off for electrons, against 0.64, and 0.87 for holes, against 0.92. Without silica, both were about twice as far off as predicting no change. Against internal photoemission, the conduction edges of insulators other than silica lay 0.5 eV too low on silicon, on average, and 0.5 eV too high on germanium. Barriers for holes were 0.7 eV too high on average, and Al₂O₃'s and HfO₂'s on silicon 0.9 to 2.3 eV too high. Nine of the alloy channels weren't compared, SiGe among them. The channel's gap, which the barrier for electrons subtracts, is unchecked, as are the density, the permittivity and the bonds.", "properties": {}}, "caveats": ["The potential feels no long-range field, and it sets where the ions near the interface end up, and so the interface's dipole. Melting eight pairs again in r²SCAN moved their mean barriers by up to 0.7 eV, and the standard errors leave that out.", "A stack has a gap if r²SCAN gives it over 0.3 eV at its one k-point. The others are averaged in, and the mean is unsound if they are the majority.", "By our own rule, a cell is partly crystallised if its cations' strongest Bragg peak is over half a perfect crystal's. Glassy ones have 0.15 to 0.4 of it, and some lie between.", "The hybrid's gaps of these glasses can miss those of real films by about 2 eV either way. Silica's is 9.9 eV against a measured 8.9 (Afanas'ev and Stesmans, 2000)."], "this_stack": {"electron_barrier_ev": 1.574, "hole_barrier_ev": 3.261, "r2scan_gap_at_one_k_point_ev": 1.724}, "mean_of_all_stacks": {"electron_barrier_ev": 1.81, "hole_barrier_ev": 3.028, "percent_with_a_gap": 100.0}, "partly_crystallised": false, "strongest_bragg_peak_of_the_cations": 0.25, "mean_atom_of_the_channel_faces": {"bonds_to_insulator_anions": 2.25, "bonds_to_insulator_cations": 0.125, "bonds_along_the_face": 0.0, "share_with_under_four_bonds": 0.0}, "largest_force_left_ev_angstrom": 0.131, "quench_ps": 13.8, "structure_from_learned_potential": {"lattice_angstrom": [[11.355, 0.0, 0.0], [0.0, 11.355, 0.0], [0.0, 0.0, 33.365]], "sites_fractional": [["Ga", 0.0351, 0.9885, 0.4303], ["In", 0.2841, 0.2983, 0.4191], ["Ga", 0.9667, 0.4801, 0.4221], ["In", 0.2964, 0.8113, 0.4372], ["Ga", 0.4998, 0.0336, 0.4278], ["In", 0.7608, 0.242, 0.4285], ["Ga", 0.4959, 0.5, 0.4128], ["In", 0.7361, 0.7285, 0.4243], ["P", 0.1077, 0.3781, 0.3814], ["P", 0.3894, 0.1408, 0.3803], ["P", 0.1374, 0.871, 0.3845], ["P", 0.3855, 0.6524, 0.3845], ["P", 0.6249, 0.3653, 0.3799], ["P", 0.9031, 0.1184, 0.388], ["P", 0.613, 0.8847, 0.3893], ["P", 0.8889, 0.6302, 0.3812], ["Ga", 0.0007, 0.2469, 0.3405], ["In", 0.255, 0.0056, 0.3405], ["Ga", 0.0101, 0.7548, 0.3407], ["In", 0.2526, 0.5133, 0.3425], ["Ga", 0.5065, 0.2546, 0.3375], ["In", 0.7561, 0.003, 0.3436], ["Ga", 0.5026, 0.7578, 0.3406], ["In", 0.7518, 0.5002, 0.3393], ["P", 0.1144, 0.125, 0.2978], ["P", 0.3856, 0.375, 0.2978], ["P", 0.1144, 0.625, 0.2978], ["P", 0.3856, 0.875, 0.2978], ["P", 0.6144, 0.125, 0.2978], ["P", 0.8856, 0.375, 0.2978], ["P", 0.6144, 0.625, 0.2978], ["P", 0.8856, 0.875, 0.2978], ["Ga", 0.0, 0.0, 0.2552], ["In", 0.25, 0.25, 0.2552], ["Ga", 0.0, 0.5, 0.2552], ["In", 0.25, 0.75, 0.2552], ["Ga", 0.5, 0.0, 0.2552], ["In", 0.75, 0.25, 0.2552], ["Ga", 0.5, 0.5, 0.2552], ["In", 0.75, 0.75, 0.2552], ["P", 0.1144, 0.375, 0.2127], ["P", 0.3856, 0.125, 0.2127], ["P", 0.1144, 0.875, 0.2127], ["P", 0.3856, 0.625, 0.2127], ["P", 0.6144, 0.375, 0.2127], ["P", 0.8856, 0.125, 0.2127], ["P", 0.6144, 0.875, 0.2127], ["P", 0.8856, 0.625, 0.2127], ["Ga", 0.0, 0.25, 0.1702], ["In", 0.25, 0.0, 0.1702], ["Ga", 0.0, 0.75, 0.1702], ["In", 0.25, 0.5, 0.1702], ["Ga", 0.5, 0.25, 0.1702], ["In", 0.75, 0.0, 0.1702], ["Ga", 0.5, 0.75, 0.1702], ["In", 0.75, 0.5, 0.1702], ["P", 0.1144, 0.125, 0.1276], ["P", 0.3856, 0.375, 0.1276], ["P", 0.1144, 0.625, 0.1276], ["P", 0.3856, 0.875, 0.1276], ["P", 0.6144, 0.125, 0.1276], ["P", 0.8856, 0.375, 0.1276], ["P", 0.6144, 0.625, 0.1276], ["P", 0.8856, 0.875, 0.1276], ["Ga", 0.9991, 0.9978, 0.0851], ["In", 0.2505, 0.2493, 0.0861], ["Ga", 0.9925, 0.5052, 0.0876], ["In", 0.2455, 0.7574, 0.0825], ["Ga", 0.499, 0.0003, 0.0853], ["In", 0.7515, 0.252, 0.0831], ["Ga", 0.4976, 0.5019, 0.0839], ["In", 0.7429, 0.7586, 0.0856], ["P", 0.1129, 0.3855, 0.0486], ["P", 0.3772, 0.1174, 0.045], ["P", 0.107, 0.8812, 0.0393], ["P", 0.3901, 0.634, 0.0381], ["P", 0.6136, 0.3816, 0.0389], ["P", 0.8905, 0.1233, 0.0415], ["P", 0.6221, 0.8915, 0.0423], ["P", 0.8773, 0.6277, 0.046], ["Ga", 0.024, 0.246, 0.0061], ["In", 0.2336, 0.0212, 0.9941], ["Ga", 0.9874, 0.7476, 0.0006], ["In", 0.2403, 0.5078, 0.0029], ["Ga", 0.4952, 0.2432, 0.003], ["In", 0.7502, 0.0258, 0.9909], ["Ga", 0.5136, 0.7681, 0.9992], ["In", 0.7243, 0.5411, 0.0002], ["O", 0.0175, 0.5055, 0.8951], ["O", 0.6185, 0.5822, 0.4417], ["O", 0.9882, 0.2183, 0.8951], ["O", 0.833, 0.1253, 0.947], ["O", 0.3608, 0.1252, 0.9495], ["O", 0.6186, 0.6214, 0.842], ["O", 0.4342, 0.3666, 0.7282], ["O", 0.1661, 0.4154, 0.9535], ["O", 0.8329, 0.5338, 0.9481], ["O", 0.0623, 0.712, 0.5213], ["Ti", 0.0715, 0.2073, 0.8494], ["Ti", 0.7367, 0.7976, 0.9393], ["O", 0.867, 0.3716, 0.8171], ["O", 0.5351, 0.6692, 0.7623], ["Ti", 0.5978, 0.9744, 0.6857], ["O", 0.0137, 0.579, 0.7347], ["O", 0.4797, 0.7607, 0.5903], ["O", 0.722, 0.7904, 0.585], ["Si", 0.359, 0.6866, 0.6042], ["Si", 0.7666, 0.9155, 0.5596], ["Si", 0.6101, 0.192, 0.847], ["O", 0.3595, 0.9531, 0.8972], ["O", 0.2119, 0.8729, 0.8442], ["O", 0.4226, 0.1921, 0.483], ["O", 0.6058, 0.197, 0.5334], ["O", 0.9909, 0.5898, 0.8051], ["O", 0.8586, 0.9824, 0.6635], ["O", 0.9104, 0.8015, 0.7304], ["Ti", 0.22, 0.7705, 0.6891], ["O", 0.8034, 0.7189, 0.805], ["O", 0.7869, 0.4146, 0.5331], ["Si", 0.4629, 0.4206, 0.605], ["Ti", 0.9346, 0.8475, 0.6786], ["O", 0.683, 0.1461, 0.6078], ["O", 0.07, 0.1952, 0.6694], ["Si", 0.3172, 0.8455, 0.9284], ["O", 0.76, 0.6152, 0.7297], ["O", 0.7899, 0.3275, 0.9074], ["O", 0.042, 0.3306, 0.5355], ["Ti", 0.1532, 0.3958, 0.5055], ["O", 0.9551, 0.8598, 0.453], ["O", 0.2169, 0.3667, 0.6769], ["O", 0.617, 0.1334, 0.4535], ["O", 0.2859, 0.7311, 0.9001], ["O", 0.9198, 0.2293, 0.614], ["O", 0.7543, 0.7573, 0.8861], ["Si", 0.9584, 0.278, 0.6586], ["Ti", 0.3394, 0.3861, 0.7703], ["O", 0.9652, 0.1637, 0.8109], ["O", 0.788, 0.5658, 0.592], ["Ti", 0.8295, 0.1005, 0.625], ["O", 0.1479, 0.1807, 0.9768], ["O", 0.271, 0.136, 0.5451], ["O", 0.5405, 0.1725, 0.8052], ["O", 0.6514, 0.693, 0.6421], ["O", 0.6119, 0.9261, 0.6324], ["O", 0.3996, 0.5482, 0.6044], ["O", 0.6752, 0.096, 0.7095], ["O", 0.0349, 0.4488, 0.4723], ["O", 0.6107, 0.3551, 0.4774], ["Ti", 0.2737, 0.1124, 0.4908], ["Si", 0.2703, 0.7429, 0.8509], ["O", 0.9822, 0.4139, 0.6678], ["O", 0.4189, 0.0582, 0.751], ["O", 0.8652, 0.2156, 0.4829], ["Ti", 0.0168, 0.4897, 0.9462], ["O", 0.6415, 0.9806, 0.5529], ["O", 0.3287, 0.7423, 0.6472], ["O", 0.7927, 0.2349, 0.7594], ["O", 0.2041, 0.891, 0.9525], ["O", 0.2048, 0.7149, 0.7433], ["O", 0.1457, 0.0419, 0.4674], ["O", 0.6404, 0.5714, 0.5268], ["O", 0.8417, 0.2237, 0.6818], ["O", 0.8298, 0.86, 0.522], ["O", 0.8707, 0.8182, 0.9686], ["Ti", 0.6156, 0.6689, 0.7163], ["Si", 0.7363, 0.2226, 0.7154], ["Si", 0.5959, 0.108, 0.5715], ["O", 0.8233, 0.654, 0.4757], ["O", 0.8278, 0.4217, 0.45], ["Si", 0.7514, 0.6729, 0.8466], ["O", 0.3617, 0.3443, 0.9879], ["O", 0.4116, 0.4841, 0.8047], ["O", 0.5758, 0.0985, 0.9861], ["Si", 0.7781, 0.6834, 0.618], ["Ti", 0.1436, 0.6067, 0.7749], ["O", 0.7473, 0.1784, 0.8356], ["Ti", 0.8854, 0.666, 0.7583], ["O", 0.6593, 0.933, 0.9418], ["Ti", 0.9744, 0.4713, 0.84], ["O", 0.3767, 0.9728, 0.4582], ["O", 0.2634, 0.1885, 0.6236], ["O", 0.5792, 0.3269, 0.8613], ["O", 0.213, 0.2653, 0.4771], ["Ti", 0.501, 0.3652, 0.9065], ["O", 0.2057, 0.4679, 0.7526], ["O", 0.378, 0.4336, 0.4402], ["O", 0.4293, 0.8339, 0.9583], ["O", 0.1867, 0.1002, 0.8633], ["O", 0.3731, 0.0316, 0.8253], ["Si", 0.2092, 0.228, 0.6672], ["Si", 0.5593, 0.2233, 0.4887], ["O", 0.548, 0.5408, 0.6927], ["O", 0.598, 0.4298, 0.5873], ["Ti", 0.1109, 0.4855, 0.695], ["Si", 0.2033, 0.6756, 0.5264], ["Si", 0.5937, 0.7996, 0.614], ["O", 0.0882, 0.8475, 0.671], ["O", 0.5426, 0.2575, 0.9424], ["Si", 0.5284, 0.4004, 0.6935], ["O", 0.2753, 0.7373, 0.491], ["O", 0.403, 0.7411, 0.8326], ["Si", 0.3441, 0.1892, 0.5839], ["Si", 0.7002, 0.4926, 0.5623], ["O", 0.4541, 0.0297, 0.6767], ["O", 0.0965, 0.3607, 0.8365], ["O", 0.2689, 0.1477, 0.7013], ["O", 0.8188, 0.5512, 0.8624], ["O", 0.1606, 0.6102, 0.6724], ["Ti", 0.9297, 0.765, 0.4946], ["Ti", 0.7462, 0.4772, 0.9062], ["O", 0.6439, 0.6942, 0.973], ["O", 0.2002, 0.6424, 0.8269], ["O", 0.2849, 0.9089, 0.7083], ["O", 0.2592, 0.7091, 0.5702], ["O", 0.3421, 0.3364, 0.9037], ["Ti", 0.4892, 0.6255, 0.8109], ["O", 0.9472, 0.328, 0.9636], ["O", 0.5939, 0.493, 0.9222], ["O", 0.4775, 0.3649, 0.6495], ["Si", 0.8419, 0.236, 0.8048], ["O", 0.8563, 0.9968, 0.5837], ["Si", 0.3493, 0.0337, 0.7096], ["Ti", 0.5132, 0.0811, 0.9347], ["Si", 0.8866, 0.24, 0.9285], ["O", 0.2145, 0.5315, 0.5238], ["O", 0.6056, 0.832, 0.708], ["Ti", 0.6952, 0.5003, 0.4807], ["Ti", 0.9097, 0.3475, 0.5029], ["Si", 0.4108, 0.1271, 0.7928], ["O", 0.3889, 0.3262, 0.5775], ["O", 0.8866, 0.7287, 0.6422], ["O", 0.3205, 0.2387, 0.7911], ["O", 0.6484, 0.3293, 0.7039], ["O", 0.067, 0.62, 0.9759], ["O", 0.461, 0.1057, 0.5867], ["Si", 0.2787, 0.9929, 0.8581], ["O", 0.5676, 0.1057, 0.8832], ["Ti", 0.2717, 0.2789, 0.9493]]}, "structure_after_r2scan": {"lattice_angstrom": [[11.355, 0.0, 0.0], [0.0, 11.355, 0.0], [0.0, 0.0, 33.365]], "sites_fractional": [["Ga", 0.0265, 0.9797, 0.429], ["In", 0.2832, 0.2928, 0.4194], ["Ga", 0.9619, 0.472, 0.4214], ["In", 0.2911, 0.8027, 0.436], ["Ga", 0.4952, 0.0262, 0.4269], ["In", 0.7547, 0.2338, 0.4277], ["Ga", 0.4906, 0.4949, 0.4125], ["In", 0.7338, 0.724, 0.4233], ["P", 0.1065, 0.3734, 0.3814], ["P", 0.387, 0.1366, 0.3797], ["P", 0.1329, 0.8648, 0.3837], ["P", 0.3833, 0.6492, 0.3839], ["P", 0.6206, 0.3606, 0.3797], ["P", 0.9012, 0.1152, 0.3875], ["P", 0.6101, 0.8794, 0.3888], ["P", 0.8876, 0.6268, 0.3811], ["Ga", 0.9992, 0.245, 0.34], ["In", 0.2513, 0.0018, 0.3404], ["Ga", 0.0072, 0.7519, 0.3401], ["In", 0.2497, 0.5095, 0.3424], ["Ga", 0.5034, 0.2515, 0.337], ["In", 0.7537, 0.0005, 0.3435], ["Ga", 0.5014, 0.7555, 0.3401], ["In", 0.749, 0.497, 0.3394], ["P", 0.1144, 0.125, 0.2978], ["P", 0.3856, 0.375, 0.2978], ["P", 0.1144, 0.625, 0.2978], ["P", 0.3856, 0.875, 0.2978], ["P", 0.6144, 0.125, 0.2978], ["P", 0.8856, 0.375, 0.2978], ["P", 0.6144, 0.625, 0.2978], ["P", 0.8856, 0.875, 0.2978], ["Ga", 0.0, 0.0, 0.2552], ["In", 0.25, 0.25, 0.2552], ["Ga", 0.0, 0.5, 0.2552], ["In", 0.25, 0.75, 0.2552], ["Ga", 0.5, 0.0, 0.2552], ["In", 0.75, 0.25, 0.2552], ["Ga", 0.5, 0.5, 0.2552], ["In", 0.75, 0.75, 0.2552], ["P", 0.1144, 0.375, 0.2127], ["P", 0.3856, 0.125, 0.2127], ["P", 0.1144, 0.875, 0.2127], ["P", 0.3856, 0.625, 0.2127], ["P", 0.6144, 0.375, 0.2127], ["P", 0.8856, 0.125, 0.2127], ["P", 0.6144, 0.875, 0.2127], ["P", 0.8856, 0.625, 0.2127], ["Ga", 0.0, 0.25, 0.1702], ["In", 0.25, 0.0, 0.1702], ["Ga", 0.0, 0.75, 0.1702], ["In", 0.25, 0.5, 0.1702], ["Ga", 0.5, 0.25, 0.1702], ["In", 0.75, 0.0, 0.1702], ["Ga", 0.5, 0.75, 0.1702], ["In", 0.75, 0.5, 0.1702], ["P", 0.1144, 0.125, 0.1276], ["P", 0.3856, 0.375, 0.1276], ["P", 0.1144, 0.625, 0.1276], ["P", 0.3856, 0.875, 0.1276], ["P", 0.6144, 0.125, 0.1276], ["P", 0.8856, 0.375, 0.1276], ["P", 0.6144, 0.625, 0.1276], ["P", 0.8856, 0.875, 0.1276], ["Ga", 0.0, 0.9961, 0.0852], ["In", 0.25, 0.2486, 0.0861], ["Ga", 0.9954, 0.5023, 0.0877], ["In", 0.2471, 0.7551, 0.0821], ["Ga", 0.4997, 0.9978, 0.0856], ["In", 0.7537, 0.2499, 0.0833], ["Ga", 0.4979, 0.5008, 0.0842], ["In", 0.7428, 0.759, 0.0854], ["P", 0.1123, 0.3812, 0.0474], ["P", 0.3723, 0.109, 0.0455], ["P", 0.1066, 0.8784, 0.0391], ["P", 0.3893, 0.6281, 0.0382], ["P", 0.6148, 0.3795, 0.0401], ["P", 0.8909, 0.1197, 0.0413], ["P", 0.617, 0.8876, 0.041], ["P", 0.882, 0.6279, 0.0472], ["Ga", 0.0272, 0.2383, 0.0049], ["In", 0.2347, 0.0122, 0.992], ["Ga", 0.9916, 0.7407, 0.9996], ["In", 0.2374, 0.5058, 0.0021], ["Ga", 0.4901, 0.2389, 0.0086], ["In", 0.7438, 0.0237, 0.9923], ["Ga", 0.5125, 0.7567, 0.9977], ["In", 0.7305, 0.5382, 0.003], ["O", 0.0064, 0.4881, 0.8951], ["O", 0.6153, 0.5766, 0.4403], ["O", 0.9758, 0.2097, 0.8932], ["O", 0.8289, 0.1182, 0.9476], ["O", 0.3644, 0.1211, 0.9464], ["O", 0.6171, 0.6194, 0.833], ["O", 0.4386, 0.3504, 0.7255], ["O", 0.1664, 0.4069, 0.9529], ["O", 0.8342, 0.525, 0.9504], ["O", 0.0531, 0.6974, 0.5179], ["Ti", 0.0612, 0.1927, 0.8487], ["Ti", 0.7368, 0.7888, 0.9397], ["O", 0.8613, 0.3573, 0.8167], ["O", 0.513, 0.6669, 0.7543], ["Ti", 0.623, 0.9459, 0.6848], ["O", 0.0072, 0.5492, 0.7343], ["O", 0.4601, 0.7471, 0.5867], ["O", 0.7061, 0.7712, 0.5823], ["Si", 0.3437, 0.668, 0.6013], ["Si", 0.7545, 0.8953, 0.5576], ["Si", 0.601, 0.1683, 0.8407], ["O", 0.341, 0.9351, 0.898], ["O", 0.205, 0.8607, 0.8406], ["O", 0.4168, 0.1839, 0.4808], ["O", 0.5975, 0.1846, 0.5322], ["O", 0.9898, 0.5729, 0.8043], ["O", 0.819, 0.9551, 0.6637], ["O", 0.9052, 0.774, 0.7299], ["Ti", 0.1972, 0.7503, 0.6844], ["O", 0.8124, 0.7132, 0.8057], ["O", 0.78, 0.3985, 0.5317], ["Si", 0.4518, 0.4035, 0.6019], ["Ti", 0.9085, 0.8224, 0.6785], ["O", 0.6801, 0.1298, 0.6054], ["O", 0.0736, 0.1657, 0.6718], ["Si", 0.3117, 0.8228, 0.9278], ["O", 0.7502, 0.5826, 0.7374], ["O", 0.7823, 0.3207, 0.9076], ["O", 0.0352, 0.3173, 0.5349], ["Ti", 0.1469, 0.3801, 0.5045], ["O", 0.9434, 0.8501, 0.4507], ["O", 0.214, 0.3428, 0.6761], ["O", 0.6131, 0.1228, 0.4529], ["O", 0.2726, 0.7149, 0.8972], ["O", 0.926, 0.1953, 0.614], ["O", 0.7437, 0.7412, 0.8863], ["Si", 0.9605, 0.2442, 0.6589], ["Ti", 0.3438, 0.3742, 0.7672], ["O", 0.9601, 0.15, 0.8088], ["O", 0.7737, 0.5456, 0.5909], ["Ti", 0.8216, 0.0768, 0.6235], ["O", 0.152, 0.1739, 0.9758], ["O", 0.268, 0.1151, 0.5424], ["O", 0.5354, 0.1361, 0.7987], ["O", 0.6257, 0.6719, 0.6374], ["O", 0.5953, 0.9081, 0.6298], ["O", 0.3876, 0.5306, 0.6017], ["O", 0.6712, 0.0749, 0.7138], ["O", 0.0289, 0.4323, 0.4715], ["O", 0.6067, 0.3441, 0.4759], ["Ti", 0.2696, 0.0964, 0.4878], ["Si", 0.2634, 0.7308, 0.8482], ["O", 0.9775, 0.3809, 0.6683], ["O", 0.3739, 0.0175, 0.7561], ["O", 0.8596, 0.2025, 0.482], ["Ti", 0.0159, 0.4781, 0.9466], ["O", 0.6327, 0.9661, 0.5509], ["O", 0.3111, 0.7192, 0.6448], ["O", 0.7955, 0.2294, 0.756], ["O", 0.2066, 0.8661, 0.9565], ["O", 0.1904, 0.6972, 0.7388], ["O", 0.1388, 0.0285, 0.4662], ["O", 0.6343, 0.5579, 0.5246], ["O", 0.8408, 0.1893, 0.6801], ["O", 0.8169, 0.8441, 0.5193], ["O", 0.8744, 0.8037, 0.9667], ["Ti", 0.6194, 0.6453, 0.7156], ["Si", 0.7348, 0.2004, 0.7137], ["Si", 0.5892, 0.0937, 0.5696], ["O", 0.8189, 0.6397, 0.4743], ["O", 0.8235, 0.4112, 0.4489], ["Si", 0.748, 0.6647, 0.8451], ["O", 0.3672, 0.3365, 0.9869], ["O", 0.4117, 0.4767, 0.8015], ["O", 0.5786, 0.1146, 0.9846], ["Si", 0.7554, 0.6631, 0.6158], ["Ti", 0.1395, 0.5873, 0.7722], ["O", 0.7398, 0.1625, 0.8306], ["Ti", 0.8821, 0.6421, 0.7601], ["O", 0.6617, 0.9248, 0.9443], ["Ti", 0.9699, 0.4546, 0.8398], ["O", 0.3707, 0.9651, 0.4571], ["O", 0.252, 0.1697, 0.6199], ["O", 0.5596, 0.3035, 0.8508], ["O", 0.2071, 0.2518, 0.4758], ["Ti", 0.4978, 0.3622, 0.8964], ["O", 0.2072, 0.4512, 0.75], ["O", 0.3743, 0.4294, 0.441], ["O", 0.429, 0.7965, 0.9535], ["O", 0.1679, 0.0819, 0.8656], ["O", 0.3627, 0.0347, 0.8314], ["Si", 0.2114, 0.2045, 0.6654], ["Si", 0.5535, 0.2134, 0.4871], ["O", 0.5589, 0.5173, 0.6897], ["O", 0.585, 0.4116, 0.5833], ["Ti", 0.1037, 0.4602, 0.6939], ["Si", 0.1938, 0.6622, 0.5233], ["Si", 0.5744, 0.7836, 0.6107], ["O", 0.0595, 0.8231, 0.6667], ["O", 0.5474, 0.2568, 0.9312], ["Si", 0.53, 0.379, 0.6894], ["O", 0.2681, 0.7306, 0.4901], ["O", 0.3976, 0.7311, 0.8307], ["Si", 0.3364, 0.1713, 0.5812], ["Si", 0.6895, 0.4746, 0.5594], ["O", 0.4687, 0.973, 0.6881], ["O", 0.0913, 0.3465, 0.8356], ["O", 0.2905, 0.1258, 0.695], ["O", 0.8126, 0.5411, 0.8602], ["O", 0.142, 0.5859, 0.6692], ["Ti", 0.9219, 0.7531, 0.492], ["Ti", 0.75, 0.4742, 0.9067], ["O", 0.6477, 0.685, 0.9742], ["O", 0.1973, 0.6288, 0.8233], ["O", 0.2589, 0.8918, 0.7008], ["O", 0.2415, 0.6913, 0.5686], ["O", 0.3392, 0.3364, 0.9017], ["Ti", 0.483, 0.6221, 0.8051], ["O", 0.9471, 0.3184, 0.9625], ["O", 0.5935, 0.489, 0.9123], ["O", 0.4701, 0.3479, 0.6463], ["Si", 0.8376, 0.2232, 0.8022], ["O", 0.8467, 0.968, 0.584], ["Si", 0.3446, 0.001, 0.7093], ["Ti", 0.5195, 0.0949, 0.9322], ["Si", 0.8791, 0.2328, 0.9281], ["O", 0.2084, 0.519, 0.52], ["O", 0.6552, 0.8036, 0.7049], ["Ti", 0.6907, 0.4912, 0.478], ["Ti", 0.9041, 0.3343, 0.5016], ["Si", 0.3972, 0.1064, 0.7923], ["O", 0.3763, 0.3095, 0.5749], ["O", 0.8595, 0.7031, 0.6434], ["O", 0.3213, 0.2283, 0.7884], ["O", 0.6483, 0.303, 0.6977], ["O", 0.0701, 0.6088, 0.9764], ["O", 0.4561, 0.0926, 0.5865], ["Si", 0.2648, 0.9792, 0.8594], ["O", 0.5676, 0.0864, 0.8789], ["Ti", 0.2763, 0.2746, 0.948]]}, "definitions": "The barrier for holes is the channel's valence edge less the insulator's, and that for electrons is the insulator's conduction edge less the channel's. By our own rule, the glass's valence edge passes over one filled level for every 20 anions, which in oxides usually puts it 0.2 to 0.7 eV under the highest, and with nitrogen can put it further. Its conduction edge passes over up to as many empty levels that are spread over fewer than ten atoms.", "run_times": ["r²SCAN and HSE06 on the channel's crystal in our DFT code (8 atoms): 85 s on 16 vCPUs (Intel Xeon).", "melt, quench and vibrations of the glass with PET-MAD, 6 runs (108 atoms): 1,523 to 1,794 s each on 4 vCPUs (AMD EPYC).", "r²SCAN relaxation of the glass in our DFT code, 6 runs (108 atoms): 120 to 545 s each on 16 vCPUs (AMD EPYC, Intel Xeon).", "levels of the glass in our DFT code, once with HSE06 and twice with dielectric-dependent PBE0, 6 runs (108 atoms): 301 to 599 s each on 16 vCPUs (AMD EPYC, Intel Xeon).", "melt and quench of the insulator on the channel with PET-MAD, 10 runs (238 atoms): 766 to 1,601 s each on 16 vCPUs (AMD EPYC, Intel Xeon).", "r²SCAN relaxation of the stack in our DFT code, 10 runs (238 atoms): 201 to 669 s each on 16 vCPUs (AMD EPYC, Intel Xeon)."]}